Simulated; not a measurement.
{"formula": "Er3FeSi3", "space_group": "C2/m", "property": "magnetic moments under pressure", "method": {"name": "r²SCAN, from cells of slightly less and more volume with the shape and atoms relaxed, at 0 K", "program": "our DFT code", "known_error": "In our tests of r²SCAN on three strongly magnetic metals, the net moment's fall with pressure was within 12% of the measured one in two of them, but three times too small in YFe₂, and in 29 crystals whose d ln m/d ln V was 1 or more, another meta-GGA found no magnetic order in half, and typically differed by a factor of two in the rest; none of those tests used our PAW files with 4f in the core."}, "notes": ["The remaining notes are on the crystal's structure and ground state.", "Er is calculated as trivalent, with its 4f electrons held in the core, so their moment and levels are left out. Its PAW file is pslibrary's, regenerated with an added f projector that was set by agreement with VASP.", "r²SCAN puts the magnetic metals Cr, Fe and Co too low in energy beside many of their compounds, so one that has been made can seem unstable, most of all where that element is among its competing phases.", "r²SCAN can give a metal moments that are too large, or that the real one lacks, and can choose the wrong order."], "caution": "The crystal's structure or ground state is in some doubt; see the notes after the results.", "values": {"log_moment_slope_with_log_volume": 1.14, "hydrostatic_bulk_modulus_GPa": 98.5}, "structure": {"cell": {"a": 10.381, "b": 4.15, "c": 13.434, "beta": 110.8}, "sites": [["Er", "4i", 0.0256, 0, 0.3785], ["Er", "4i", 0.1016, 0, 0.9209], ["Er", "4i", 0.2476, 0, 0.2276], ["Fe", "4i", 0.2548, 0, 0.59], ["Si", "4i", 0.3615, 0, 0.4567], ["Si", "4i", 0.3861, 0, 0.9247], ["Si", "4i", 0.4505, 0, 0.7627]], "relaxed_in": "r²SCAN", "starting_structure": "a calculated one from the Materials Project"}, "ground_state": {"method": "r²SCAN", "program": "our DFT code", "energy_above_hull_meV_per_atom": 3, "magnetic_order_without_4f_moments": "antiferromagnetic"}, "notes_on_the_results": {"notes": ["With 2% less and more volume (steps of 0.02 in ln V), and the shape and atoms relaxed, in the same magnetic order, the pressure changes by +2.05 and −1.89 GPa, which is a bulk modulus of 98.5 GPa. Each 1% of volume changes a by 0.37%, b by 0.30% and c by 0.32%, and the angles too.", "The integral of the spin density's size, which is 0.44 μB per atom, changes by −2.41% when squeezed and by +2.15% when stretched, so d ln m/d ln V is 1.14.", "The remaining notes are on the crystal's structure and ground state.", "In its magnetic order, a distortion shifts atoms by up to 0.02 Å, which is averaged out in the structure that is given."]}, "run_times": {"this_property": ["Our DFT code, r²SCAN relaxation in a fixed cell, 9 runs (28 atoms, 162 k-points, spin-polarised): from 3.0 min (3 steps) to 8.6 min (4 steps) on 16 vCPUs, summing to 40 min."]}}